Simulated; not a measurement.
{"formula": "Cr2N", "space_group": "P-31m", "property": "relaxed structure and ground state", "method": {"name": "MS2", "program": "VASP 6.6.1", "in_general": "The crystal is relaxed with density functional theory in VASP, a plane-wave PAW code, using MS2, a meta-GGA functional, with spin. DFT starts from a learned potential's guess (PET-MAD or PET-OMat) where that lies near the starting structure, and from the starting structure too where the guess goes far. A few collinear magnetic orders are tried wherever a moment survives, and the relaxation keeps the starting symmetry unless such an order lowers it. All this is at 0 K, for perfectly ordered crystals, without zero-point energy, spin–orbit coupling, a Hubbard U or long-range dispersion forces. VASP gives the energies, forces and stresses, and our own optimiser moves the atoms and the cell, with the stress corrected for the finite cutoff. In our tests, runs on one structure settled in states up to 0.17 eV per atom apart, and volumes were up to 8% too small.", "caveats": ["In our tests on magnetic metals, MS2's runs in VASP on one structure settled in states up to 0.17 eV per atom apart."]}, "structure": {"cell": {"a": 4.81, "c": 4.495}, "sites": [["Cr", "6k", 0.3372, 0, 0.2426], ["N", "1a", 0, 0, 0], ["N", "2d", "1/3", "2/3", 0.5]], "relaxed_in": "MS2", "starting_structure": "a measured one from the Crystallography Open Database", "before_relaxation": {"space_group": "P-31m", "cell": {"a": 4.811, "c": 4.477}, "sites": [["Cr", "6k", 0.333, 0, 0.2491], ["N", "1a", 0, 0, 0], ["N", "2d", "1/3", "2/3", 0.5]]}}, "values": {"volume_Å3_per_atom": 10.01, "density_g_per_cm3": 6.53, "formation_energy_eV_per_atom": -0.365, "band_gap_eV": 0.0, "magnetic_order": "antiferromagnetic", "net_spin_moment_μB_per_formula_unit": 0.0, "largest_atomic_spin_moment_μB": 1.63}, "measured": ["Measured at an unlisted temperature: a = 4.811 Å and c = 4.477 Å (Cabana et al., Inorganic Chemistry, 2004; COD 4311894). The relaxed volume is 0.4% larger. In the measured cell, the relaxed fractional coordinates put every atom within 0.04 Å of its measured place."], "notes_on_the_results": {"notes": ["Relaxed Cr₂N: space group P-31m, 9 atoms in the primitive cell, 10.01 Å³ per atom, 6.53 g/cm³", "Neighbours: Cr has 3 N (1 at 1.95 and 2 at 1.97 Å) and 12 Cr at 2.68 to 2.83 Å. N1 has 6 Cr at 1.95 Å [NCr₆ octahedron]. N2 has 6 Cr at 1.97 Å [NCr₆ octahedron].", "Formation energy: −0.365 eV per atom, from antiferromagnetic bcc Cr (space group Im-3m) and N₂ molecules.", "Magnetism: antiferromagnetic, with no net moment. Spins are opposed in 2/3 of the Cr–Cr pairs at 2.68 Å and in 2/3 at 2.72 Å. The spins form alternating (100) layers, 1.4 Å apart. The pairs that N bridges at over 140° are Cr–N–Cr at 3.91 Å (180°) and 3.94 Å (179°), all parallel. The moments within atomic spheres, whose radii are about 0.4 of each atom's shortest bond and so grow with it, are Cr ±1.63 and ±1.28; N1 ±0.12; N2 ±0.07 μB.", "This is the lowest state found from 29 collinear starts. On one structure close to the final one, rougher runs with fewer k-points give the states these energies in meV per Cr, by the share of Cr–Cr pairs that are opposed: this order (2/3 at 2.68 Å, 2/3 at 2.72 Å, 2/3 at 2.79 Å, none at 3.91 Å and none at 3.94 Å), −123; none at 2.68 Å, 2/3 at 2.72 Å, none at 2.79 Å, none at 3.91 Å and 2/3 at 3.94 Å, −68; all at 2.68 Å, 1/3 at 2.72 Å, all at 2.79 Å, all at 3.91 Å and 1/3 at 3.94 Å, −38; none at 2.68 Å, none at 2.72 Å, all at 2.79 Å, none at 3.91 Å and all at 3.94 Å (1.1 μB on Cr), −25; parallel (0.8 μB on Cr), 0; all at 2.68 Å, all at 2.72 Å, all at 2.79 Å, all at 3.91 Å and all at 3.94 Å (0.5 μB on Cr), +105. With each relaxed and with the full k-points, this state lies 119 meV per Cr below parallel spins. The list leaves out further states, from +11.0 up.", "This order strains the crystal by up to 1.2% and shifts atoms by up to 0.06 Å, which is averaged out in the structure above.", "Band gap (MS2): none, so it is a metal. The density of states at the Fermi level, averaged over about 0.1 eV, is 0.36 per eV per atom."]}, "run_times": {"this_calculation": ["VASP, MS2 single point, 15 runs (9 atoms, light settings): from 5.8 min (7×7×7 k-mesh) to 2.7 h (7×7×7 k-mesh, spin-polarised) on 4 vCPUs (AMD EPYC), summing to 7.3 h.", "VASP, MS2 single point, 25 runs (spin-polarised): from 6.6 min (9 atoms, 7×7×7 k-mesh, light settings) to 4.8 h (18 atoms, 162 k-points, light settings) on 16 vCPUs, summing to 16 h.", "The learned potential PET-OMat, finite-difference Hessian to precondition DFT's relaxation, 8 runs: from 8 s to 15 s (both of those: 9 atoms) on 4 vCPUs (AMD EPYC), summing to 92 s.", "VASP, MS2 relaxation, 7 runs (9 atoms, spin-polarised): from 29 min (9×9×9 k-mesh, 4 steps) to 64 min (7×7×7 k-mesh, 6 steps) on 16 vCPUs, summing to 5.4 h.", "VASP, MS2 relaxation (18 atoms, 120 k-points, spin-polarised, 8 steps): 51 min on 32 vCPUs (AMD EPYC).", "VASP, MS2 single point with band energies (18 atoms, 240 k-points, bands at 186 k-points, spin-polarised): 61 min on 32 vCPUs (AMD EPYC).", "Together these used 428 vCPU-hours."]}}